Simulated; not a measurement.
{"series": "on several surfaces: Si₂Cl₆ dissociates at its bond to SiCl₃", "what_changes": "the surface", "about": "These values are gathered from the members' own records, and the series may have further members that aren't given here. A pair of members is compared in the methods that have both. The methods disagree on it if two put it in opposite orders, each by more than any stated margin, and it's otherwise too close to tell if one is within that margin. Signs are counted likewise. A percentage is null where the mean size is within the margin. Agreement between methods doesn't show that they're right.", "quantities": [{"quantity": "the barrier from the lowest earlier minimum on the surface to the saddle, in eV", "methods_and_checks": ["Plane-wave PAW DFT on slabs in VASP 6.6.1, with no zero-point terms. A learned potential proposed the structures, r²SCAN+rVV10 converged them, and any other method is a single point on those. This sort of step missed our check against measurements. Against 2 measured activation energies of water's and methanol's sticking on Si(001), with zero-point terms added, r²SCAN+rVV10 was off by 0.45 eV on average (123% of their mean size), and too low in each. On the same structures the error was 0.27 eV (74%) in HSE06-D3(BJ), 0.33 eV (92%) in rev-vdW-DF2, 0.15 eV (40%) in RPBE. An apparent activation energy of sticking is only a rough measure of the saddle's energy from the gas. No precursor was checked. These checks, and any counts of repeated searches, are from calculations in our DFT code, another code. On our DFT code's structures for 81 cases, VASP's barriers and energies differed from that code's by a mean 0.016 eV in r²SCAN+rVV10 (1.4% of their mean size), by 0.009 eV or less in HSE06-D3(BJ) and RPBE (under 1%), and by 0.031 eV in rev-vdW-DF2 (3%). In the 38 quickest of 64 cases that were repeated whole, r²SCAN+rVV10's values differed by a median 0.013 eV (1%). But three of those searches ended with another path or site, and had values up to fourfold, or 1.5 eV, apart. RPBE has no dispersion term, so can put a state that dispersion binds, as it does a large adsorbed molecule, far too high. The methods' agreement is therefore also counted without it."], "members": [{"member": "bare Cu₂O(111)", "note": "No path was found."}, {"member": "bare GaN(10-10)", "note": "No path was found."}, {"member": "bare Si(100), with buckled dimers (p(2×2))", "note": "No path was found."}, {"member": "bare amorphous InGaZnO₄", "note": "Its own record lists a doubt. It lies at whichever site of one amorphous patch its own search chose, so a difference from another member can be that of their sites.", "r²SCAN+rVV10": 0.12, "HSE06-D3(BJ)": 0.09, "rev-vdW-DF2": 0.04, "RPBE": 0.12}, {"member": "bare anatase TiO₂(101)", "r²SCAN+rVV10": 1.23, "HSE06-D3(BJ)": 1.25, "rev-vdW-DF2": 1.15, "RPBE": 1.2}, {"member": "bare monoclinic HfO₂(-111)", "note": "No path was found."}, {"member": "bare monoclinic ZrO₂(-111)", "note": "No path was found."}, {"member": "bare α-quartz SiO₂(0001), closed by siloxane bridges", "note": "Its own record lists a doubt. Its saddle is very loose, or another motion's.", "r²SCAN+rVV10": 4.25, "HSE06-D3(BJ)": 4.27, "rev-vdW-DF2": 4.04, "RPBE": 5.06}, {"member": "bare β-Si₃N₄(0001)", "note": "Its own record lists a doubt.", "r²SCAN+rVV10": 1.79, "HSE06-D3(BJ)": 1.96, "rev-vdW-DF2": 1.6, "RPBE": 1.53}], "agreement": {"margin": 0.03, "all methods but RPBE": {"on_each_member's_sign": {"agree": 4, "disagree": 0}, "on_each_pair's_order": {"agree": 6, "disagree": 0}}, "all methods": {"on_each_member's_sign": {"agree": 4, "disagree": 0}, "on_each_pair's_order": {"agree": 6, "disagree": 0}}, "HSE06-D3(BJ) against r²SCAN+rVV10": {"on_each_member's_sign": {"agree": 4, "disagree": 0}, "on_each_pair's_order": {"agree": 6, "disagree": 0}, "mean_difference": 0.045, "mean_absolute_difference_as_percent_of_the_mean_size": 3.2, "mean_absolute_difference_in_changes_between_members_as_percent_of_their_mean_size": 4.6}, "rev-vdW-DF2 against r²SCAN+rVV10": {"on_each_member's_sign": {"agree": 4, "disagree": 0}, "on_each_pair's_order": {"agree": 6, "disagree": 0}, "mean_difference": -0.14, "mean_absolute_difference_as_percent_of_the_mean_size": 7.6, "mean_absolute_difference_in_changes_between_members_as_percent_of_their_mean_size": 3.9}, "RPBE against r²SCAN+rVV10": {"on_each_member's_sign": {"agree": 4, "disagree": 0}, "on_each_pair's_order": {"agree": 6, "disagree": 0}, "mean_difference": 0.13, "mean_absolute_difference_as_percent_of_the_mean_size": 14.9, "mean_absolute_difference_in_changes_between_members_as_percent_of_their_mean_size": 25.0}}}, {"quantity": "the largest rise on the whole way from the reactants to the products, any desorption included, in eV", "methods_and_checks": ["Plane-wave PAW DFT on slabs in VASP 6.6.1, with no zero-point terms. A learned potential proposed the structures, r²SCAN+rVV10 converged them, and any other method is a single point on those. This sort of step missed our check against measurements. Against 2 measured activation energies of water's and methanol's sticking on Si(001), with zero-point terms added, r²SCAN+rVV10 was off by 0.45 eV on average (123% of their mean size), and too low in each. On the same structures the error was 0.27 eV (74%) in HSE06-D3(BJ), 0.33 eV (92%) in rev-vdW-DF2, 0.15 eV (40%) in RPBE. An apparent activation energy of sticking is only a rough measure of the saddle's energy from the gas. No precursor was checked. These checks, and any counts of repeated searches, are from calculations in our DFT code, another code. On our DFT code's structures for 81 cases, VASP's barriers and energies differed from that code's by a mean 0.016 eV in r²SCAN+rVV10 (1.4% of their mean size), by 0.009 eV or less in HSE06-D3(BJ) and RPBE (under 1%), and by 0.031 eV in rev-vdW-DF2 (3%). In the 38 quickest of 64 cases that were repeated whole, r²SCAN+rVV10's values differed by a median 0.013 eV (1%). But three of those searches ended with another path or site, and had values up to fourfold, or 1.5 eV, apart. RPBE has no dispersion term, so can put a state that dispersion binds, as it does a large adsorbed molecule, far too high. The methods' agreement is therefore also counted without it."], "members": [{"member": "bare Cu₂O(111)", "note": "No path was found."}, {"member": "bare GaN(10-10)", "note": "No path was found."}, {"member": "bare Si(100), with buckled dimers (p(2×2))", "note": "No path was found."}, {"member": "bare amorphous InGaZnO₄", "note": "Its own record lists a doubt. It lies at whichever site of one amorphous patch its own search chose, so a difference from another member can be that of their sites.", "r²SCAN+rVV10": 0.12, "HSE06-D3(BJ)": 0.09, "rev-vdW-DF2": 0.04, "RPBE": 0.55}, {"member": "bare anatase TiO₂(101)", "r²SCAN+rVV10": 1.23, "HSE06-D3(BJ)": 1.25, "rev-vdW-DF2": 1.15, "RPBE": 2.36}, {"member": "bare monoclinic HfO₂(-111)", "note": "No path was found."}, {"member": "bare monoclinic ZrO₂(-111)", "note": "No path was found."}, {"member": "bare α-quartz SiO₂(0001), closed by siloxane bridges", "note": "Its own record lists a doubt. Its saddle is very loose, or another motion's.", "r²SCAN+rVV10": 4.25, "HSE06-D3(BJ)": 4.27, "rev-vdW-DF2": 4.04, "RPBE": 5.44}, {"member": "bare β-Si₃N₄(0001)", "note": "Its own record lists a doubt.", "r²SCAN+rVV10": 1.79, "HSE06-D3(BJ)": 1.96, "rev-vdW-DF2": 1.6, "RPBE": 1.53}], "agreement": {"margin": 0.03, "all methods but RPBE": {"on_each_member's_sign": {"agree": 4, "disagree": 0}, "on_each_pair's_order": {"agree": 6, "disagree": 0}}, "all methods": {"on_each_member's_sign": {"agree": 4, "disagree": 0}, "on_each_pair's_order": {"agree": 5, "disagree": 1}}, "HSE06-D3(BJ) against r²SCAN+rVV10": {"on_each_member's_sign": {"agree": 4, "disagree": 0}, "on_each_pair's_order": {"agree": 6, "disagree": 0}, "mean_difference": 0.045, "mean_absolute_difference_as_percent_of_the_mean_size": 3.2, "mean_absolute_difference_in_changes_between_members_as_percent_of_their_mean_size": 4.6}, "rev-vdW-DF2 against r²SCAN+rVV10": {"on_each_member's_sign": {"agree": 4, "disagree": 0}, "on_each_pair's_order": {"agree": 6, "disagree": 0}, "mean_difference": -0.14, "mean_absolute_difference_as_percent_of_the_mean_size": 7.6, "mean_absolute_difference_in_changes_between_members_as_percent_of_their_mean_size": 3.9}, "RPBE against r²SCAN+rVV10": {"on_each_member's_sign": {"agree": 4, "disagree": 0}, "on_each_pair's_order": {"agree": 5, "disagree": 1}, "mean_difference": 0.623, "mean_absolute_difference_as_percent_of_the_mean_size": 40.7, "mean_absolute_difference_in_changes_between_members_as_percent_of_their_mean_size": 39.0}}}, {"quantity": "the saddle's energy from the gas, in eV", "methods_and_checks": ["Plane-wave PAW DFT on slabs in VASP 6.6.1, with no zero-point terms. A learned potential proposed the structures, r²SCAN+rVV10 converged them, and any other method is a single point on those. This sort of step missed our check against measurements. Against 2 measured activation energies of water's and methanol's sticking on Si(001), with zero-point terms added, r²SCAN+rVV10 was off by 0.45 eV on average (123% of their mean size), and too low in each. On the same structures the error was 0.27 eV (74%) in HSE06-D3(BJ), 0.33 eV (92%) in rev-vdW-DF2, 0.15 eV (40%) in RPBE. An apparent activation energy of sticking is only a rough measure of the saddle's energy from the gas. No precursor was checked. These checks, and any counts of repeated searches, are from calculations in our DFT code, another code. On our DFT code's structures for 81 cases, VASP's barriers and energies differed from that code's by a mean 0.016 eV in r²SCAN+rVV10 (1.4% of their mean size), by 0.009 eV or less in HSE06-D3(BJ) and RPBE (under 1%), and by 0.031 eV in rev-vdW-DF2 (3%). In the 38 quickest of 64 cases that were repeated whole, r²SCAN+rVV10's values differed by a median 0.013 eV (1%). But three of those searches ended with another path or site, and had values up to fourfold, or 1.5 eV, apart. RPBE has no dispersion term, so can put a state that dispersion binds, as it does a large adsorbed molecule, far too high. The methods' agreement is therefore also counted without it."], "members": [{"member": "bare Cu₂O(111)", "note": "No path was found."}, {"member": "bare GaN(10-10)", "note": "No path was found."}, {"member": "bare Si(100), with buckled dimers (p(2×2))", "note": "No path was found."}, {"member": "bare amorphous InGaZnO₄", "note": "Its own record lists a doubt. It lies at whichever site of one amorphous patch its own search chose, so a difference from another member can be that of their sites.", "r²SCAN+rVV10": -1.03, "HSE06-D3(BJ)": -1.11, "rev-vdW-DF2": -0.8, "RPBE": 0.55}, {"member": "bare anatase TiO₂(101)", "r²SCAN+rVV10": 0.38, "HSE06-D3(BJ)": 0.14, "rev-vdW-DF2": 0.48, "RPBE": 2.36}, {"member": "bare monoclinic HfO₂(-111)", "note": "No path was found."}, {"member": "bare monoclinic ZrO₂(-111)", "note": "No path was found."}, {"member": "bare α-quartz SiO₂(0001), closed by siloxane bridges", "note": "Its own record lists a doubt. Its saddle is very loose, or another motion's.", "r²SCAN+rVV10": 3.82, "HSE06-D3(BJ)": 3.65, "rev-vdW-DF2": 3.62, "RPBE": 5.44}, {"member": "bare β-Si₃N₄(0001)", "note": "Its own record lists a doubt.", "r²SCAN+rVV10": -1.83, "HSE06-D3(BJ)": -2.1, "rev-vdW-DF2": -1.78, "RPBE": 0.36}], "agreement": {"margin": 0.03, "all methods but RPBE": {"on_each_member's_sign": {"agree": 4, "disagree": 0}, "on_each_pair's_order": {"agree": 6, "disagree": 0}}, "all methods": {"on_each_member's_sign": {"agree": 2, "disagree": 2}, "on_each_pair's_order": {"agree": 6, "disagree": 0}}, "HSE06-D3(BJ) against r²SCAN+rVV10": {"on_each_member's_sign": {"agree": 4, "disagree": 0}, "on_each_pair's_order": {"agree": 6, "disagree": 0}, "mean_difference": -0.19, "mean_absolute_difference_as_percent_of_the_mean_size": 10.8, "mean_absolute_difference_in_changes_between_members_as_percent_of_their_mean_size": 3.5}, "rev-vdW-DF2 against r²SCAN+rVV10": {"on_each_member's_sign": {"agree": 4, "disagree": 0}, "on_each_pair's_order": {"agree": 6, "disagree": 0}, "mean_difference": 0.045, "mean_absolute_difference_as_percent_of_the_mean_size": 8.2, "mean_absolute_difference_in_changes_between_members_as_percent_of_their_mean_size": 7.3}, "RPBE against r²SCAN+rVV10": {"on_each_member's_sign": {"agree": 2, "disagree": 2}, "on_each_pair's_order": {"agree": 6, "disagree": 0}, "mean_difference": 1.84, "mean_absolute_difference_as_percent_of_the_mean_size": 104.4, "mean_absolute_difference_in_changes_between_members_as_percent_of_their_mean_size": 11.9}}}, {"quantity": "the reaction energy, in eV", "methods_and_checks": ["Plane-wave PAW DFT on slabs in VASP 6.6.1, with no zero-point terms. A learned potential proposed the structures, r²SCAN+rVV10 converged them, and any other method is a single point on those. This sort of step missed our check against measurements. Against 2 measured activation energies of water's and methanol's sticking on Si(001), with zero-point terms added, r²SCAN+rVV10 was off by 0.45 eV on average (123% of their mean size), and too low in each. On the same structures the error was 0.27 eV (74%) in HSE06-D3(BJ), 0.33 eV (92%) in rev-vdW-DF2, 0.15 eV (40%) in RPBE. An apparent activation energy of sticking is only a rough measure of the saddle's energy from the gas. No precursor was checked. These checks, and any counts of repeated searches, are from calculations in our DFT code, another code. On our DFT code's structures for 81 cases, VASP's barriers and energies differed from that code's by a mean 0.016 eV in r²SCAN+rVV10 (1.4% of their mean size), by 0.009 eV or less in HSE06-D3(BJ) and RPBE (under 1%), and by 0.031 eV in rev-vdW-DF2 (3%). In the 38 quickest of 64 cases that were repeated whole, r²SCAN+rVV10's values differed by a median 0.013 eV (1%). But three of those searches ended with another path or site, and had values up to fourfold, or 1.5 eV, apart. RPBE has no dispersion term, so can put a state that dispersion binds, as it does a large adsorbed molecule, far too high. The methods' agreement is therefore also counted without it."], "members": [{"member": "bare Cu₂O(111)", "note": "Its own record lists a doubt.", "r²SCAN+rVV10": -3.06, "HSE06-D3(BJ)": -3.04, "rev-vdW-DF2": -2.56, "RPBE": -0.75}, {"member": "bare GaN(10-10)", "r²SCAN+rVV10": -3.06, "HSE06-D3(BJ)": -3.44, "rev-vdW-DF2": -2.71, "RPBE": -0.63}, {"member": "bare Si(100), with buckled dimers (p(2×2))", "r²SCAN+rVV10": -2.98, "HSE06-D3(BJ)": -3.33, "rev-vdW-DF2": -2.85, "RPBE": -1.39}, {"member": "bare amorphous InGaZnO₄", "note": "Its own record lists a doubt. In RPBE another of its products lies lower. It lies at whichever site of one amorphous patch its own search chose, so a difference from another member can be that of their sites.", "r²SCAN+rVV10": -3.33, "HSE06-D3(BJ)": -3.54, "rev-vdW-DF2": -2.87, "RPBE": -1.11}, {"member": "bare anatase TiO₂(101)", "r²SCAN+rVV10": -3.28, "HSE06-D3(BJ)": -3.06, "rev-vdW-DF2": -2.99, "RPBE": -1.08}, {"member": "bare monoclinic HfO₂(-111)", "r²SCAN+rVV10": -3.05, "HSE06-D3(BJ)": -3.39, "rev-vdW-DF2": -2.7, "RPBE": -0.61}, {"member": "bare monoclinic ZrO₂(-111)", "note": "Its own record lists a doubt.", "r²SCAN+rVV10": -2.92, "HSE06-D3(BJ)": -3.37, "rev-vdW-DF2": -2.63, "RPBE": -0.58}, {"member": "bare α-quartz SiO₂(0001), closed by siloxane bridges", "note": "Its own record says why its value may be off, so it's left out here."}, {"member": "bare β-Si₃N₄(0001)", "note": "Its own record lists a doubt.", "r²SCAN+rVV10": -3.54, "HSE06-D3(BJ)": -4.0, "rev-vdW-DF2": -3.35, "RPBE": -1.04}], "agreement": {"margin": 0.03, "all methods but RPBE": {"on_each_member's_sign": {"agree": 8, "disagree": 0}, "on_each_pair's_order": {"agree": 12, "disagree": 10, "too_close_to_tell": 6}}, "all methods": {"on_each_member's_sign": {"agree": 8, "disagree": 0}, "on_each_pair's_order": {"agree": 9, "disagree": 16, "too_close_to_tell": 3}}, "HSE06-D3(BJ) against r²SCAN+rVV10": {"on_each_member's_sign": {"agree": 8, "disagree": 0}, "on_each_pair's_order": {"agree": 16, "disagree": 7, "too_close_to_tell": 5}, "mean_difference": -0.244, "mean_absolute_difference_as_percent_of_the_mean_size": 9.6, "mean_absolute_difference_in_changes_between_members_as_percent_of_their_mean_size": 112.5}, "rev-vdW-DF2 against r²SCAN+rVV10": {"on_each_member's_sign": {"agree": 8, "disagree": 0}, "on_each_pair's_order": {"agree": 19, "disagree": 5, "too_close_to_tell": 4}, "mean_difference": 0.32, "mean_absolute_difference_as_percent_of_the_mean_size": 10.2, "mean_absolute_difference_in_changes_between_members_as_percent_of_their_mean_size": 61.7}, "RPBE against r²SCAN+rVV10": {"on_each_member's_sign": {"agree": 8, "disagree": 0}, "on_each_pair's_order": {"agree": 15, "disagree": 8, "too_close_to_tell": 5}, "mean_difference": 2.25, "mean_absolute_difference_as_percent_of_the_mean_size": 71.5, "mean_absolute_difference_in_changes_between_members_as_percent_of_their_mean_size": 121.4}}}, {"quantity": "the adsorption energy, in eV", "methods_and_checks": ["Plane-wave PAW DFT on slabs in VASP 6.6.1, with no zero-point terms. A learned potential proposed the structures, r²SCAN+rVV10 converged them, and any other method is a single point on those. This sort of step missed our check against measurements. Against 2 measured activation energies of water's and methanol's sticking on Si(001), with zero-point terms added, r²SCAN+rVV10 was off by 0.45 eV on average (123% of their mean size), and too low in each. On the same structures the error was 0.27 eV (74%) in HSE06-D3(BJ), 0.33 eV (92%) in rev-vdW-DF2, 0.15 eV (40%) in RPBE. An apparent activation energy of sticking is only a rough measure of the saddle's energy from the gas. No precursor was checked. These checks, and any counts of repeated searches, are from calculations in our DFT code, another code. On our DFT code's structures for 81 cases, VASP's barriers and energies differed from that code's by a mean 0.016 eV in r²SCAN+rVV10 (1.4% of their mean size), by 0.009 eV or less in HSE06-D3(BJ) and RPBE (under 1%), and by 0.031 eV in rev-vdW-DF2 (3%). In the 38 quickest of 64 cases that were repeated whole, r²SCAN+rVV10's values differed by a median 0.013 eV (1%). But three of those searches ended with another path or site, and had values up to fourfold, or 1.5 eV, apart. RPBE has no dispersion term, so can put a state that dispersion binds, as it does a large adsorbed molecule, far too high. The methods' agreement is therefore also counted without it."], "members": [{"member": "bare amorphous InGaZnO₄", "note": "Its own record lists a doubt. It lies at whichever site of one amorphous patch its own search chose, so a difference from another member can be that of their sites.", "r²SCAN+rVV10": -2.0, "HSE06-D3(BJ)": -2.1, "rev-vdW-DF2": -1.64, "RPBE": 0.18}, {"member": "bare anatase TiO₂(101)", "r²SCAN+rVV10": -0.86, "HSE06-D3(BJ)": -1.11, "rev-vdW-DF2": -0.68, "RPBE": 1.16}, {"member": "bare α-quartz SiO₂(0001), closed by siloxane bridges", "note": "Its own record lists a doubt.", "r²SCAN+rVV10": -0.44, "HSE06-D3(BJ)": -0.62, "rev-vdW-DF2": -0.42, "RPBE": 0.37}, {"member": "bare β-Si₃N₄(0001)", "note": "Its own record lists a doubt.", "r²SCAN+rVV10": -3.63, "HSE06-D3(BJ)": -4.06, "rev-vdW-DF2": -3.39, "RPBE": -1.17}], "agreement": {"margin": 0.03, "all methods but RPBE": {"on_each_member's_sign": {"agree": 4, "disagree": 0}, "on_each_pair's_order": {"agree": 6, "disagree": 0}}, "all methods": {"on_each_member's_sign": {"agree": 1, "disagree": 3}, "on_each_pair's_order": {"agree": 5, "disagree": 1}}, "HSE06-D3(BJ) against r²SCAN+rVV10": {"on_each_member's_sign": {"agree": 4, "disagree": 0}, "on_each_pair's_order": {"agree": 6, "disagree": 0}, "mean_difference": -0.24, "mean_absolute_difference_as_percent_of_the_mean_size": 13.9, "mean_absolute_difference_in_changes_between_members_as_percent_of_their_mean_size": 9.9}, "rev-vdW-DF2 against r²SCAN+rVV10": {"on_each_member's_sign": {"agree": 4, "disagree": 0}, "on_each_pair's_order": {"agree": 6, "disagree": 0}, "mean_difference": 0.2, "mean_absolute_difference_as_percent_of_the_mean_size": 11.5, "mean_absolute_difference_in_changes_between_members_as_percent_of_their_mean_size": 10.1}, "RPBE against r²SCAN+rVV10": {"on_each_member's_sign": {"agree": 1, "disagree": 3}, "on_each_pair's_order": {"agree": 5, "disagree": 1}, "mean_difference": 1.87, "mean_absolute_difference_as_percent_of_the_mean_size": 107.8, "mean_absolute_difference_in_changes_between_members_as_percent_of_their_mean_size": 47.7}}}]}